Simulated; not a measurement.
{"formula": "SrTi4O8", "space_group": "P-1", "property": "magnetic ground state among collinear orders", "method": {"name": "r²SCAN+U (U = 1.4 eV on Ti)", "program": "dft", "known_error": "On oxides and halides with a U in our tests, it told rightly whether a magnet has a net moment or is an antiferromagnet in 158 of 184, missed measured ordered moments by 0.3 μB on average, and gave an order to 10 of 11 that really have none. Its competing phases and elements may have used one too. Put on one zero, their energies agreed within 0.13 meV per atom in nine of ten, but about one magnetic run in fifty ended in another state."}, "notes": ["The moments are spins alone, and a site's is that within a sphere whose radius is about 0.4 of its atom's shortest bond.", "A label such as Ti2 counts that element's sites, in the structure's order.", "A U can give moments to a compound with one d electron that really has none, as it does the metal SrVO₃, and VO₂, whose ions really pair.", "With a U, an order of the d orbitals can distort a crystal far more than it really does."], "caution": "Some of these results are doubtful; see the notes after them.", "structure": {"cell": {"a": 6.006, "b": 6.022, "c": 6.625, "alpha": 63.21, "beta": 78.73, "gamma": 60.62}, "sites": [["Sr", "1a", 0, 0, 0], ["Ti", "2i", 0.0101, 0.7191, 0.553], ["Ti", "2i", 0.4984, 0.2485, 0.5053], ["O", "2i", 0.155, 0.3245, 0.6807], ["O", "2i", 0.1575, 0.8432, 0.6777], ["O", "2i", 0.3058, 0.6842, 0.342], ["O", "2i", 0.319, 0.1868, 0.328]], "relaxed_in": "r²SCAN+U (U = 1.4 eV on Ti)", "starting_structure": "a calculated one from the Alexandria database"}, "values": {"magnetic_order": "antiferromagnetic", "kind_of_order_is_decided_in_this_method": true, "net_moment_μB_per_formula_unit": 0.0, "site_moments_μB": {"Ti2": [0.64, -0.64]}, "list_of_orders_from_another_structure_or_filling": [{"order": "parallel spins", "energy_meV_per_magnetic_atom": 0}, {"order": "spins opposed in none of the Ti–Ti pairs at 3.01 Å, none at 5.22 Å and all at 5.92 Å", "energy_meV_per_magnetic_atom": 0.0}, {"order": "spins opposed in none of the Ti–Ti pairs at 3.01 Å, all at 5.22 Å and all at 5.92 Å", "energy_meV_per_magnetic_atom": 4.9}, {"order": "spins opposed in none of the Ti–Ti pairs at 3.01 Å, all at 5.22 Å and half at 5.92 Å", "energy_meV_per_magnetic_atom": 4.9}, {"order": "spins opposed in all of the Ti–Ti pairs at 3.01 Å, none at 5.22 Å and none at 5.92 Å", "energy_meV_per_magnetic_atom": 9.5}, {"order": "the ground state's order (spins opposed in all of the Ti–Ti pairs at 3.01 Å, all at 5.22 Å and all at 5.92 Å)", "energy_meV_per_magnetic_atom": 12.9}]}, "ground_state": {"method": "r²SCAN+U", "program": "dft", "energy_above_hull_meV_per_atom": 78}, "notes_on_the_results": {"notes": ["By their coarse meshes of k-points, the list's energies can be several meV off.", "The runs in the list of orders had another structure, spin state or filling of the orbitals than the ground state, so their energies don't measure the coupling of its spins.", "The crystal's relaxation began in space group C2/m with 13 atoms in the primitive cell, and didn't keep that symmetry.", "Spins are opposed in all of the Ti2–Ti2 pairs at 3.01 Å. The spins form alternating (010) layers, 2.4 Å apart.", "This is the lowest state found from 12 collinear starts. The list's distances and energies, per magnetic atom, are from rougher runs with fewer k-points, on the structure to which parallel spins first relaxed. With the two compared states relaxed and with the full k-points, this state lies 3.8 meV per magnetic atom below parallel spins. The list leaves out further states, from +4.9 up. The atoms that count as magnetic here are half of the Ti.", "This order ends lower than in the list, after a relaxation that shifts atoms by up to 0.07 Å.", "Parallel spins gain 22 meV per magnetic atom by a distortion that changes the crystal's symmetry, to which an opposed order led, and the comparison allows for that.", "The electrons with a U may settle in several states, and this is the lowest that a search found in this cell. The orbitals with a U have less symmetry than the starting structure, and the atoms were free to follow."]}}